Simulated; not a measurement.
{"formula": "CaSeO3", "space_group": "P2_1/c", "property": "band gap under pressure", "method": {"name": "r²SCAN, from cells of slightly less and more volume with the shape and atoms relaxed, at 0 K", "program": "dft", "known_error": "In our tests of r²SCAN on nine mostly stiff crystals without moments, the gap's dE/d ln V was on average 1.0 eV from the measured one and its dE/dP 7 meV per GPa, though a soft crystal's error per GPa can be many times that."}, "notes": ["The remaining notes are on the crystal's structure and ground state.", "The gap in r²SCAN is typically 20 to 30% too narrow, by our tests."], "caution": "Some of these results are doubtful; see the notes after them.", "values": {"gap_slope_with_pressure_meV_per_GPa": -0.5, "gap_slope_with_log_volume_eV": 0.03, "least_direct_gap_slope_with_log_volume_eV": -1.91, "hydrostatic_bulk_modulus_GPa": 58.6}, "structure": {"cell": {"a": 6.4, "b": 6.795, "c": 8.184, "beta": 127.21}, "sites": [["Ca", "4e", 0.1502, 0.1282, 0.3757], ["Se", "4e", 0.3548, 0.6624, 0.5976], ["O", "4e", 0.0862, 0.6853, 0.9812], ["O", "4e", 0.2108, 0.028, 0.9307], ["O", "4e", 0.3972, 0.5837, 0.8129]], "relaxed_in": "r²SCAN", "starting_structure": "a calculated one from the Materials Project"}, "ground_state": {"method": "r²SCAN", "program": "dft", "energy_above_hull_meV_per_atom": 0, "band_gap_eV": 4.82, "magnetic_order": "none"}, "notes_on_the_results": {"notes": ["With 2% less and more volume (steps of 0.02 in ln V), and the shape and atoms relaxed, the pressure changes by +1.23 and −1.11 GPa, which is a bulk modulus of 58.6 GPa. Each 1% of volume changes a by 0.55%, b by 0.19% and c by 0.25%, and the angles too.", "The r²SCAN gap changes by −1 meV when squeezed and by 0 meV when stretched, so dE/d ln V is 0.03 eV and dE/dP is −0.5 meV per GPa.", "The least direct gap changes by +38 meV when squeezed and by −38 meV when stretched, so its dE/d ln V is −1.91 eV and its dE/dP is 32.6 meV per GPa.", "A slope of under 1 eV in the volume is within the method's error, so even its sign is unsure.", "The remaining notes are on the crystal's structure and ground state.", "Learned potentials relaxed some other structures of this formula and put them higher, and DFT didn't calculate them, so one may still be lower."]}, "run_times": {"this_property": ["r²SCAN relaxation in a fixed cell, 7 runs (20 atoms, 144 k-points): from 15 s (2 steps) to 29 s (6 steps) on 16 vCPUs (AMD EPYC), summing to 2.5 min.", "r²SCAN single point with band energies, 3 runs (20 atoms, 36 k-points, bands at 63 k-points): 10 to 12 s each on 16 vCPUs (AMD EPYC), summing to 32 s.", "Together these used 49 vCPU-minutes."]}}